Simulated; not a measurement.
{"step": "Si3H8* + I* → SiH3SiH2SiH2* + HI*", "covered_by": "I*, 8 in the cell, or 5.9 a nm²", "face": "Mo₃Si(110)", "about": "Part of a network of reactions for the thermal atomic layer deposition of Mo3Si on itself. The slab was cut from the crystal at rev-vdW-DF2's lattice (a = 4.891 Å), and is 6.7 Å thick, with its lowest 44% of atoms held and Si outermost. In rev-vdW-DF2 it had the lowest surface energy of 15 endings of 5 low-index faces that aren't polar, each in its smallest cell, at chemical potentials midway between those of the film's equilibria with its two neighbouring solids. In rev-vdW-DF2's tests of this slab with Cl, CO and an adatom, a finer k-mesh than the energies' moved an energy of adsorption by up to 0.008 eV (0.5%), a wider cell (where the site was the same) by 0.005 eV (0.3%), and more held layers by 0.05 eV (3.1%), where the percentages are of those energies' mean size.", "method": "Plane-wave PAW DFT in our DFT code. rev-vdW-DF2 made the structures and vibrations, from starts that learned potentials proposed, and r²SCAN+rVV10, optB88-vdW and RPBE are single points on those structures. optB88-vdW is close kin to rev-vdW-DF2, so their agreement shows little. RPBE has no dispersion, so it binds large fragments too weakly, to the slab and to each other. A star marks what is adsorbed. Energies are electronic, with no zero-point energy unless they say so. PET-MAD ran with D3 dispersion. The slab is Mo48Si24, with its lowest 32 atoms held, in a cell of 1.35 nm² by 30 Å, with a dipole correction. Its k-mesh is 2×2 shifted for structures and 3×3 shifted for energies, which are extrapolated from a Gaussian smearing of 0.2 eV. Each energy had a search for lower electronic states. rev-vdW-DF2's also tested for a magnet, and the other methods have spin only where it found one. In a bond or a structure the slab's atoms are marked (s) and the layer's (l), and z is from the slab's highest atom under the layer alone. Atoms count as bonded within 1.22 times the sum of their covalent radii plus 0.1 Å, and hollows of different stacking aren't told apart. Wavenumbers are with the slab held still, so by the reduced mass the stretch of a bond to one of its atoms is too low, by up to about half where that atom is much the lighter. The layer is held still too, so the stretch of a heavy atom's bond to one of its light atoms can be several times too low. The layer's copies are spectators, and whatever the equation names is added to them. Every structure has that same count, which stay whole on the slab but are arranged anew, and its energy is taken against the layer alone, as its own search arranged it, which needn't be the lowest way. What is added can squeeze the spectators into the rest of a small cell, which can cost more than on a wide face at this coverage. Only a metal atom that is added, bare or in a complex, may bond to spectators, and not if one of its ligands is their like. Any other bond to one counts as another species, and so as another step. Whether such a layer would form, or last at a process's temperature, isn't tested here. Each reactant and product is at its lowest found, in a cell of its own with the whole layer. But Si3H8* was sought by landing the free molecule, so a lower form may lie behind a barrier. A path may pass through such a form, and the values still count from the given one.", "the_layer_alone_in_rev-vdW-DF2": {"copies_by_their_bonds": {"I to 1 Mo and 1 Si": 8}}, "search": "The learned potential PET-MAD began 36 scans and 80 guesses with the bonds half made, tried tops in 64 further arrangements of the spectators, and refined the lowest. DFT tried 1 of its lowest paths, and a lower one may exist. Moves between sites, of the spectators too, are taken to be faster than the step.", "known_errors": ["Against 15 barriers of small molecules on Ru, Rh, Ir and NiAl, derived from measurements (three are those of functionals that match molecular beams, one of them RPBE), the mean absolute error was 0.41 eV (46% of the mean size) in rev-vdW-DF2, 0.50 (55%) in r²SCAN+rVV10, 0.35 (39%) in optB88-vdW and 0.16 (18%) in RPBE. On average rev-vdW-DF2 put the 7 from the gas 0.56 eV (77%) too low, the 5 splittings on the surface 0.29 eV (31%) too low and the 3 recombinations 0.28 eV (22%) too high. In rev-vdW-DF2, 29 differences between them of over 0.2 eV (0.87 on average) were 58% off, and 86% had the right sign. So rev-vdW-DF2 missed our pass mark (0.2 eV and 25%, with differences under 50% off and 85% right in sign). RPBE met it. Trends between faces are barely tested. No measured case had a halogen, a precursor or a large ligand, or was on Mo or a silicide.", "That check is of clean faces. Among spectators only two values were checked, water's binding among O on Ru and CO's barrier to burning among O on Rh (with 0.44 of a layer, against the measured 0.5), and the mean absolute error was 0.18 eV (20% of the mean size) in rev-vdW-DF2, 0.33 (37%) in r²SCAN+rVV10, 0.18 (21%) in optB88-vdW and 0.27 (30%) in RPBE. These are too few for a pass.", "A lower arrangement may exist. A fragment that is no step's reactant has seldom had such a start.", "Of 161 random states and tops on covered faces, a search twice as long from another seed found one lower by over 0.1 eV for 29 (18%), by 1.12 eV at most, and only a higher one for 25. It found one for 1 of the 2 that had none.", "In 14 random cases with no spin in the narrower cells, VASP's r²SCAN+rVV10 gave the saddles' heights over their two ends within 0.008 eV of this program's on average (1.0% of their mean size), and 0.04 eV at worst."], "outcome": "The top is a saddle that was converged on DFT's forces, with a negative curvature along its mode. DFT relaxations from its two sides gave the structures before and after it. Those could stop at 0.05 eV/Å, so either may be a shelf and no true minimum.", "top_above_the_reactants_eV": {"covered": {"rev-vdW-DF2": 1.92, "r²SCAN+rVV10": 2.08, "optB88-vdW": 2.0, "RPBE": 2.65, "range": "0.73 eV, 34% of their mean size (0.16 eV without RPBE)"}, "clean": {"rev-vdW-DF2": 1.16, "r²SCAN+rVV10": 1.19, "optB88-vdW": 1.22, "RPBE": 1.27}}, "top_above_the_products_eV": {"covered": {"rev-vdW-DF2": 1.52, "r²SCAN+rVV10": 1.64, "optB88-vdW": 1.53, "RPBE": 2.03, "range": "0.51 eV, 30% of their mean size (0.12 eV without RPBE)"}, "clean": {"rev-vdW-DF2": 0.24, "r²SCAN+rVV10": 0.29, "optB88-vdW": 0.23, "RPBE": 0.43}}, "reaction_energy_eV": {"covered": {"rev-vdW-DF2": 0.4, "r²SCAN+rVV10": 0.44, "optB88-vdW": 0.46, "RPBE": 0.62, "range": "0.22 eV, 46% of their mean size (0.06 eV without RPBE)", "signs": "agree"}, "clean": {"rev-vdW-DF2": 0.92, "r²SCAN+rVV10": 0.9, "optB88-vdW": 0.99, "RPBE": 0.84}}, "rise_of_the_top_from_the_clean_face_eV": {"rev-vdW-DF2": 3.79, "r²SCAN+rVV10": 4.09, "optB88-vdW": 3.51, "RPBE": 4.12, "range": "0.61 eV, 16% of their mean size (0.58 eV without RPBE)", "signs": "agree"}, "rates": {"about": "By transition-state theory, at kT/h over the highest in free energy of the top and the two sides, with no tunnelling, diffusion or count of equivalent paths. Where two fragments meet, a constant is per site, and is to be multiplied by both coverages. The adsorbate's atoms vibrate harmonically on a rigid slab, with imaginary modes and those under 50 cm⁻¹ raised to that, which understates the entropy of what is loosely bound. They leave out the layer's own vibrations and the entropy of its arrangements.", "°C": [200, 300, 400], "forward": {"rev-vdW-DF2_zero_point_change_to_the_top_eV": -0.06, "rev-vdW-DF2_prefactor_over_the_top_at_300_°C_per_s": "8.5e+10", "log10_rate_constant_per_s": {"rev-vdW-DF2": [-8.9, -5.4, -3.0], "r²SCAN+rVV10": [-10.6, -6.9, -4.2], "optB88-vdW": [-9.7, -6.2, -3.6], "RPBE": [-16.7, -11.9, -8.5], "range": [7.8, 6.5, 5.5], "range_without_RPBE": [1.7, 1.5, 1.2]}}, "backward": {"rev-vdW-DF2_zero_point_change_to_the_top_eV": -0.01, "rev-vdW-DF2_prefactor_over_the_top_at_300_°C_per_s": "5.6e+11", "log10_rate_constant_per_s": {"rev-vdW-DF2": [-4.3, -1.5, 0.5], "r²SCAN+rVV10": [-5.5, -2.5, -0.4], "optB88-vdW": [-4.5, -1.6, 0.4], "RPBE": [-9.7, -6.0, -3.3], "range": [5.4, 4.5, 3.8], "range_without_RPBE": [1.2, 1.0, 0.9]}}}, "in_rev-vdW-DF2": {"apart": {"Si3H8*": "it lies clear of the slab", "I*": "I to 1 Mo and 1 Si", "HI*": "it lies clear of the slab", "SiH3SiH2SiH2*": "Si to 1 Mo and 1 Si; H to 1 Mo"}, "along_the_path": {"before": {"eV_against_the_top_on_the_structures_mesh": -1.83, "parting_Si8–H10_Å": 1.5, "forming_H10–I12_Å": 3.3, "bonded": "I to 1 Mo and 1 Si"}, "top": {"eV_against_the_top_on_the_structures_mesh": 0.0, "parting_Si8–H10_Å": 2.37, "forming_H10–I12_Å": 1.72, "bonded": "Si to 1 Si; I to 1 Mo and 1 Si"}, "after": {"eV_against_the_top_on_the_structures_mesh": -1.05, "parting_Si8–H10_Å": 6.06, "forming_H10–I12_Å": 1.63, "bonded": "Si to 1 Si"}}, "at_the_top": {"bonds_to_the_slab_Å": {"Si8–Si(s)": [2.41], "I12–Si(s)": [2.91], "I12–Mo(s)": [3.17]}, "own_bonds_Å": {"Si1–H2": 1.49, "Si1–H3": 1.5, "Si1–H4": 1.49, "Si1–Si5": 2.35, "Si5–H6": 1.5, "Si5–H7": 1.5, "Si5–Si8": 2.38, "Si8–H9": 1.5, "Si8–H11": 1.49, "H10–I12": 1.72}, "bader_charge_e": 0.03, "bader_charges_e": {"Si1": 1.95, "Si5": 1.25, "Si8": 1.25, "I12": 0.09}, "work_function_eV": {"the_layer_alone": 4.83, "with_it": 4.85}, "wavenumbers_cm-1": "10i 38 46 62 78 87 94 121 148 179 230 324 362 404 435 439 474 501 538 594 607 658 690 847 854 893 915 917 1433 2101 2115 2133 2139 2142 2153 2154", "to_the_nearest_spectators_Å": ["Si8–I(l) 3.51", "H9–I(l) 3.52", "I12–I(l) 3.55"], "structure_Å": "Si1 0.00 0.00 5.68; H2 0.03 0.37 7.12; H3 -0.08 -1.49 5.56; H4 1.27 0.45 5.04; Si5 -1.87 0.97 4.63; H6 -1.77 2.46 4.64; H7 -3.09 0.59 5.42; Si8 -2.30 0.00 2.50; H9 -1.81 -1.39 2.71; H10 -0.49 1.54 2.53; H11 -3.79 -0.02 2.50; I12 0.81 2.66 2.40; Si(s) -1.84 0.58 0.20; Mo(s) -0.31 2.74 -0.57; Si(s) 2.04 1.82 -0.10; I(l) -4.29 -2.89 2.31; I(l) -0.81 -4.70 2.02; I(l) 3.67 4.75 2.18"}}, "notes": ["Si3H8* is bound differently on the clean face (Si to 1 Mo; H to 1 Mo (×3); Si to 2 Mo and 2 Si), so the two faces' values are of unlike states.", "HI* is bound differently on the clean face (I to 1 Mo), so the two faces' values are of unlike states."], "doubts": ["Some of these results are doubtful; see the notes after them."], "notes_on_the_results": {"doubts": ["On PET-MAD 12 of 56 starts of Si3H8* broke up, so it may split where it reaches the slab, as most of those starts put it in a ready hole in the layer. Its state is only the lowest that stayed whole.", "On PET-MAD 9 of 48 starts of Si3H8* on the clean face broke up, so it may split as it lands. Its state is only the lowest that stayed whole.", "In rev-vdW-DF2 1 of 4 starts of HI* on the clean face didn't stay as they were. The lowest of those became H* + I*, 0.94 eV below the given state, which may be short-lived."]}, "run_times": ["a search for a fragment's layers with the learned potential PET-MAD (84 atoms): 1,198 s on 16 vCPUs (AMD EPYC).", "anneals by molecular dynamics, and relaxations with a learned potential, and not DFT (80 atoms): 90 s on one shared H100.", "relaxations with a learned potential, and not DFT (80 atoms): 1 s on one shared H100.", "rev-vdW-DF2 relaxation of a slab in our DFT code, 4 runs (80 atoms): 91 to 135 s each on 16 vCPUs (AMD EPYC).", "rev-vdW-DF2 single point on a slab in our DFT code, with a search for lower electronic states, 4 runs (80 to 92 atoms): 27 to 1,609 s each on 16 vCPUs (AMD EPYC, Intel Xeon).", "a search for a fragment's poses with the learned potential PET-MAD (83 atoms): 602 s on 16 vCPUs (AMD EPYC).", "a search for a step's saddles with the learned potential PET-MAD, 2 runs (84 to 92 atoms): 1,326 to 2,372 s each on 16 vCPUs (AMD EPYC).", "a search for a fragment's poses among spectators with the learned potential PET-MAD (91 atoms): 1,046 s on 16 vCPUs (Intel Xeon).", "rev-vdW-DF2 search for a saddle and its ends in our DFT code, with the learned potential PET-MAD choosing the steps (92 atoms): 1,502 s on 16 vCPUs (Intel Xeon).", "r²SCAN+rVV10 single point on a slab in our DFT code, with a search for lower electronic states, 2 runs (80 to 92 atoms): 360 to 481 s each on 16 vCPUs (Intel Xeon).", "optB88-vdW single point on a slab in our DFT code, with a search for lower electronic states, 2 runs (80 to 92 atoms): 115 to 294 s each on 16 vCPUs (Intel Xeon).", "RPBE single point on a slab in our DFT code, with a search for lower electronic states, 2 runs (80 to 92 atoms): 53 to 59 s each on 16 vCPUs (AMD EPYC).", "rev-vdW-DF2 force constants of an adsorbate by finite differences in our DFT code, 2 runs (92 atoms): 1,395 to 2,572 s each on 16 vCPUs (Intel Xeon)."]}